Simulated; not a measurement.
{"formula": "CoCr2Se3S", "space_group": "Cm", "property": "orbital make-up of the electronic states", "method": {"name": "r²SCAN, with Löwdin's projections of the states", "program": "our DFT code", "known_error": "In our tests on 61 crystals, our DFT code and VASP agreed within 0.05 eV on a centre and 1 point on a share nine times in ten, but another choice of orbitals often changes a share by 10 to 60% of itself, and typically moves a centre by 0.1 eV, or by 0.3 for an early metal's d and 0.7 for a metal's p."}, "notes": ["Our DFT code projects the states on free atoms' orbitals, made orthogonal by Löwdin's method, and our own script averages over energy, so counts and shares are approximate.", "A shell's centre is the mean energy of the middle 80% of its filled states, over all its element's atoms, and its marks are the means around their 10% and 90% points. Its count includes its share of the bonds, so a formally empty shell has one too.", "Energies are from the valence-band top, and states are counted down to −12 eV, or −17 for Cr 3d, Se 4p and S 3p. A shell may have gaps between its marks, so its centre is a mean and needn't be a level. Weight in a distant band can pull a mark far out, and the centre too.", "The shares of the highest filled and the lowest empty state are means over any states that are degenerate with them. Those within 0.3 eV can differ, since a flatter band nearby can outweigh that state.", "The rest of the states lies in shells that aren't named, such as most elements' outer s, or in no orbital, as between the atoms. Most metals' empty p shells aren't projected on, so their neighbours' counts and shares take in part of that weight.", "These states are calculated without spin–orbit coupling, which would split Se 4p.", "The remaining notes are on the crystal's structure and ground state.", "r²SCAN's large moments can open a gap in a chalcogenide or pnictide of Fe, Co or Ni that is really a metal, as FeSe is, though a real gap may also be over twice as wide.", "r²SCAN can choose the wrong magnetic order, or give one to a crystal that really has none."], "values": {"filled_shells": {"Co 3d": {"electrons_per_atom": 7.5, "centre_eV": -2.93, "lower_mark_eV": -5.0, "upper_mark_eV": -1.1}, "Cr 3d": {"electrons_per_atom": 4.8, "centre_eV": -2.5, "lower_mark_eV": -5.5, "upper_mark_eV": -1.1}, "Se 4p": {"electrons_per_atom": 4.6, "centre_eV": -3.4, "lower_mark_eV": -5.7, "upper_mark_eV": -1.1}, "S 3p": {"electrons_per_atom": 4.7, "centre_eV": -3.69, "lower_mark_eV": -5.6, "upper_mark_eV": -1.3}}, "shares_within_0.3_eV_of_the_valence_band_top_percent": {"Se 4p": 57, "Cr 3d": 14, "Co 3d": 13, "S 3p": 13, "the rest": 3}, "shares_within_0.3_eV_of_the_conduction_band_bottom_percent": {"Co 3d": 73, "Cr 3d": 13, "Se 4p": 9, "S 3p": 2, "the rest": 4}, "shares_of_the_highest_filled_state_percent": {"Se 4p": 50, "Co 3d": 21, "S 3p": 15, "Cr 3d": 10, "the rest": 4}, "shares_of_the_lowest_empty_state_percent": {"Co 3d": 77, "Cr 3d": 14, "Se 4p": 3, "S 3p": 1, "the rest": 4}}, "structure": {"cell": {"a": 13.128, "b": 3.608, "c": 6.187, "beta": 118.71}, "sites": [["Co", "2a", 0, 0, 0], ["Cr", "2a", 0.2511, 0, 0.2605], ["Cr", "2a", 0.7366, 0, 0.6968], ["Se", "2a", 0.361, 0, 0.0139], ["Se", "2a", 0.6276, 0, 0.9507], ["Se", "2a", 0.8776, 0, 0.5347], ["S", "2a", 0.1249, 0, 0.4349]], "relaxed_in": "r²SCAN", "starting_structure": "a calculated one from the Materials Project"}, "ground_state": {"method": "r²SCAN", "program": "our DFT code", "energy_above_hull_meV_per_atom": 43, "magnetic_order": "antiferromagnetic"}, "run_times": {"this_property": ["Our DFT code, r²SCAN single point with density of states (14 atoms, 9×9×9 k-mesh, 16×16×16 k-mesh for the density of states, spin-polarised): 14 min on 16 vCPUs (AMD EPYC)."]}}